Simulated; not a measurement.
{"formula": "CdIn2S4", "space_group": "Fd-3m", "property": "formation and cohesive energy", "units": {"formation energy": "eV per atom", "cohesive energy": "eV per atom"}, "notes": ["The measured volume is a single paper's, mostly at room temperature, and other papers' can differ from it by 1 or 2%.", "These energies are for 0 K, without zero-point motion, and without spin–orbit coupling unless their method names it.", "The starting structure is a measured one from the Crystallography Open Database, with 14 atoms in the primitive cell.", "It is calculated as a normal spinel, with all the Cd on the tetrahedral sites. Real samples can be partly inverted.", "A method without structure_from relaxed the crystal itself. Its time sums all of its runs on this crystal, with any search of magnetic orders. A method with structure_from starts from that ground state, whose runs its time leaves out, and so does one with relaxed_again_from, which then relaxes the crystal by its own method. Runs on elements and free atoms, which many crystals share, are mostly left out too. Machines differ, so like runs' times can differ severalfold. K-points are counted before symmetry."], "calculated": {"the local density approximation": [{"method": "LDA", "program": "our DFT code", "notes": ["Its PAW files were made for PBE, and in tests two programs' LDA formation energies typically differed by 0.01 eV per atom, and by 0.02 in oxides."], "values": {"formation energy": -0.648}, "volume_above_measured_percent": -1.4, "vCPU_hours": 0.032, "longest_run": "Our DFT code, LDA single point with band energies (14 atoms, 3×3×3 k-mesh, bands at 21 k-points): 8 s on 4 vCPUs (Intel Xeon)"}], "GGAs": [{"method": "BLYP", "program": "our DFT code", "values": {"formation energy": -0.601}, "volume_above_measured_percent": 12.5, "vCPU_hours": 0.058, "longest_run": "Our DFT code, BLYP single point with band energies (14 atoms, 4×4×4 k-mesh, bands at 33 k-points): 14 s on 4 vCPUs (AMD EPYC)"}, {"method": "PBE", "program": "VASP 6.6.1", "values": {"formation energy": -0.607}, "volume_above_measured_percent": 6.2}, {"method": "PBE", "program": "our DFT code", "values": {"formation energy": -0.612}, "volume_above_measured_percent": 6.2, "vCPU_hours": 0.026, "longest_run": "Our DFT code, PBE relaxation (14 atoms, 3×3×3 k-mesh, 5 steps): 8 s on 4 vCPUs (AMD EPYC)"}, {"method": "PBEsol", "program": "our DFT code", "values": {"formation energy": -0.636}, "volume_above_measured_percent": 1.5, "vCPU_hours": 0.032, "longest_run": "Our DFT code, PBEsol relaxation (14 atoms, 3×3×3 k-mesh, 5 steps): 8 s on 4 vCPUs (AMD EPYC)"}, {"method": "PBEsol", "program": "VASP 6.6.1", "values": {"formation energy": -0.632}, "volume_above_measured_percent": 1.4}, {"method": "revPBE", "program": "our DFT code", "values": {"formation energy": -0.563}, "volume_above_measured_percent": 8.8, "vCPU_hours": 0.03, "longest_run": "Our DFT code, revPBE relaxation (14 atoms, 3×3×3 k-mesh, 5 steps): 8 s on 4 vCPUs (AMD EPYC)"}, {"method": "RPBE", "program": "our DFT code", "values": {"formation energy": -0.56}, "volume_above_measured_percent": 9.8, "vCPU_hours": 0.039, "longest_run": "Our DFT code, RPBE single point with band energies (14 atoms, 3×3×3 k-mesh, bands at 9 k-points): 10 s on 4 vCPUs (Intel Xeon)"}], "GGAs with dispersion forces": [{"method": "BEEF-vdW", "program": "VASP 6.6.1", "values": {"formation energy": -0.618}, "volume_above_measured_percent": 7.7}, {"method": "optB86b-vdW", "program": "VASP 6.6.1", "values": {"formation energy": -0.654}, "volume_above_measured_percent": 3.6}, {"method": "optB88-vdW", "program": "VASP 6.6.1", "values": {"formation energy": -0.672}, "volume_above_measured_percent": 5.5}, {"method": "PBE+D3", "program": "our DFT code", "values": {"formation energy": -0.655}, "volume_above_measured_percent": 2.6, "vCPU_hours": 0.034, "longest_run": "Our DFT code, PBE+D3 relaxation (14 atoms, 3×3×3 k-mesh, 4 steps): 9 s on 4 vCPUs (Intel Xeon)"}, {"method": "rev-vdW-DF2", "program": "VASP 6.6.1", "values": {"formation energy": -0.651}, "volume_above_measured_percent": 4.0}, {"method": "revPBE+D3", "program": "our DFT code", "values": {"formation energy": -0.67}, "volume_above_measured_percent": 1.5, "vCPU_hours": 0.037, "longest_run": "Our DFT code, revPBE+D3 relaxation (14 atoms, 3×3×3 k-mesh, 4 steps): 11 s on 4 vCPUs (Intel Xeon)"}, {"method": "rVV10", "program": "VASP 6.6.1", "values": {"formation energy": -0.638}, "volume_above_measured_percent": 7.3}, {"method": "vdW-DF-cx", "program": "VASP 6.6.1", "values": {"formation energy": -0.645}, "volume_above_measured_percent": 2.2}, {"method": "vdW-DF2", "program": "VASP 6.6.1", "values": {"formation energy": -0.639}, "volume_above_measured_percent": 14.4}, {"method": "vdW-DF3-opt2", "program": "VASP 6.6.1", "values": {"formation energy": -0.653}, "volume_above_measured_percent": 3.5}], "meta-GGAs": [{"method": "LAK", "program": "VASP 6.6.1", "values": {"formation energy": -0.902}, "volume_above_measured_percent": 6.9}, {"method": "MS2", "program": "VASP 6.6.1", "values": {"formation energy": -0.684}, "volume_above_measured_percent": 2.9}, {"method": "revTPSS", "program": "VASP 6.6.1", "notes": ["In our tests this functional took one or more elements, which it isn't run on, to energies that seem too low by over 0.1 eV per atom. A compound could do the same."], "values": {"formation energy": -0.625}, "volume_above_measured_percent": 3.9}, {"method": "r²SCAN", "program": "our DFT code", "values": {"formation energy": -0.814, "cohesive energy": 3.34}, "volume_above_measured_percent": 3.4, "vCPU_hours": 0.044, "longest_run": "Our DFT code, r²SCAN single point (14 atoms, 3×3×3 k-mesh, spin-polarised): 15 s on 4 vCPUs (Intel Xeon)"}, {"method": "r²SCAN", "program": "VASP 6.6.1", "values": {"formation energy": -0.818, "cohesive energy": 3.33}, "volume_above_measured_percent": 3.2}, {"method": "r²SCAN", "program": "ABINIT 10.8.3", "values": {"formation energy": -0.817}, "volume_above_measured_percent": 3.5}, {"method": "r²SCAN+D3", "program": "our DFT code", "values": {"formation energy": -0.827}, "volume_above_measured_percent": 2.0, "vCPU_hours": 0.062, "longest_run": "Our DFT code, r²SCAN+D3 relaxation (14 atoms, 3×3×3 k-mesh, 5 steps): 12 s on 4 vCPUs (AMD EPYC)"}, {"method": "r²SCAN+D4", "program": "our DFT code", "values": {"formation energy": -0.829}, "volume_above_measured_percent": 2.3, "vCPU_hours": 0.067, "longest_run": "Our DFT code, r²SCAN+D4 single point with band energies (14 atoms, 3×3×3 k-mesh, bands at 9 k-points): 14 s on 4 vCPUs (Intel Xeon)"}, {"method": "r²SCAN+rVV10", "program": "our DFT code", "values": {"formation energy": -0.819, "cohesive energy": 3.52}, "volume_above_measured_percent": 2.1, "vCPU_hours": 0.088, "longest_run": "Our DFT code, r²SCAN+rVV10 relaxation (14 atoms, 3×3×3 k-mesh, 4 steps): 20 s on 4 vCPUs (AMD EPYC)"}, {"method": "SCAN", "program": "VASP 6.6.1", "values": {"formation energy": -0.784}, "volume_above_measured_percent": 2.6}], "hybrid functionals": [{"method": "B3LYP", "program": "our DFT code", "values": {"formation energy": -0.726}, "volume_above_measured_percent": 7.8, "vCPU_hours": 0.45, "longest_run": "Our DFT code, B3LYP relaxation (14 atoms, 16 k-points, 5 steps): 64 s on 16 vCPUs (AMD EPYC)"}, {"method": "HSE06", "program": "our DFT code", "values": {"formation energy": -0.735}, "volume_above_measured_percent": 3.1, "vCPU_hours": 0.39, "longest_run": "Our DFT code, HSE06 relaxation (14 atoms, 16 k-points, 4 steps): 47 s on 16 vCPUs (AMD EPYC)"}, {"method": "HSE06", "program": "VASP 6.6.1", "values": {"formation energy": -0.734}, "volume_above_measured_percent": 2.9}, {"method": "HSE06+D3", "program": "our DFT code", "values": {"formation energy": -0.775}, "volume_above_measured_percent": -0.6, "vCPU_hours": 0.54, "longest_run": "Our DFT code, HSE06+D3 relaxation (14 atoms, 16 k-points, 5 steps): 78 s on 16 vCPUs (AMD EPYC)"}, {"method": "HSEsol", "program": "our DFT code", "values": {"formation energy": -0.753}, "volume_above_measured_percent": 0.1, "vCPU_hours": 0.44, "longest_run": "Our DFT code, HSEsol relaxation (14 atoms, 16 k-points, 5 steps): 57 s on 16 vCPUs (AMD EPYC)"}, {"method": "PBE0", "program": "our DFT code", "values": {"formation energy": -0.752}, "volume_above_measured_percent": 2.8, "vCPU_hours": 0.46, "longest_run": "Our DFT code, PBE0 relaxation (14 atoms, 16 k-points, 4 steps): 62 s on 16 vCPUs (AMD EPYC)"}, {"method": "r²SCAN0", "program": "our DFT code", "values": {"formation energy": -0.881}, "volume_above_measured_percent": 1.7, "vCPU_hours": 0.36, "longest_run": "Our DFT code, r²SCAN0 relaxation (14 atoms, 16 k-points, 5 steps): 52 s on 16 vCPUs (AMD EPYC)"}, {"method": "r²SCANh", "program": "our DFT code", "values": {"formation energy": -0.842}, "volume_above_measured_percent": 2.6, "vCPU_hours": 0.76, "longest_run": "Our DFT code, r²SCANh relaxation (14 atoms, 16 k-points, 4 steps): 2.1 min on 16 vCPUs (AMD EPYC)"}]}, "without_a_value": [{"methods": ["AM05 in VASP"], "why": "It ran, and gave no value of this that we count. Its report says: Elemental S couldn't be calculated in AM05, so there is no formation energy."}, {"methods": ["r²SCAN-L in VASP"], "why": "Our set-up doesn't run it."}, {"methods": ["OFR2 in VASP"], "why": "Our set-up doesn't run it."}], "notes_on_the_results": {"notes_on_several_methods": [{"methods": ["PBE+D3", "revPBE+D3", "rVV10", "r²SCAN+D3", "r²SCAN+D4", "HSE06+D3"], "note": "Its formation energy is from hcp Cd (space group P6_3/mmc), fcc In (space group Fm-3m, not its usual form) and orthorhombic S₈ (space group Fddd)."}]}}